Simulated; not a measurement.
{"formula": "Sr2NdBiO6", "space_group": "P2_1/c", "property": "dielectric response", "method": {"name": "r²SCAN perturbation theory, at 0 K", "program": "our DFT code", "known_error": "In our tests of r²SCAN on salts of Pb or Bi, without spin–orbit coupling, the static permittivity was typically 17% from the measured one and up to 68% (12 crystals), and no electronic permittivity under 10 was compared with a measurement, but no tested crystal had 4f in the core."}, "notes": ["The indices and the reflectance, at normal incidence, hold well below the gap and above the vibrations, and the polarisability is by Clausius and Mossotti's relation. A single permittivity is a mean over directions, and the single index and the reflectance follow from the mean electronic permittivity. The principal indices are listed lowest first, and the birefringence is their spread.", "Tensors have x along a and y in the plane of a and b, and a Born tensor is that of the atom at its site's listed position, with a row for each direction of the field. An element's sites are numbered in the structure's order.", "The listed frequencies are harmonic, at Γ and transverse, with each degenerate set given once. Stability away from Γ wasn't calculated.", "The remaining notes are on the crystal's structure and ground state.", "Nd is calculated as trivalent, with its 4f electrons held in the core, so their moment and levels are left out. Its PAW file is pslibrary's, regenerated with an added f projector that was set by agreement with VASP.", "The gap in r²SCAN is usually too narrow, but the 4f levels that are left out, above all Pr's and Tb's, can really lie inside a wide gap, and make the real one narrower still.", "The ground state's values with spin–orbit coupling are our DFT code's without it, plus the changes that VASP finds in r²SCAN, since our DFT code can't add it with our PAW files that hold 4f electrons in the core."], "caution": "The crystal's structure or ground state is in some doubt; see the notes after the results.", "values": {"static_permittivity": 20.2, "electronic_permittivity": 4.26, "ionic_permittivity": 16.0, "refractive_index": 2.07, "principal_refractive_indices": [2.052, 2.067, 2.076], "birefringence": 0.025, "reflectance_below_the_gap": 0.121, "electronic_polarisability_Å3_per_formula_unit": 19.4, "static_permittivity_tensor": [[17.6, 0, 0.8], [0, 17.7, 0], [0.8, 0, 25.3]], "electronic_permittivity_tensor": [[4.27, 0, 0], [0, 4.31, 0], [0, 0, 4.21]], "born_charges_e": [{"site": "Sr", "mean": 2.45, "tensor": [[2.5, -0.11, -0.07], [-0.2, 2.47, 0.01], [0.03, 0.08, 2.36]]}, {"site": "Nd", "mean": 4.5, "tensor": [[4.46, -0.36, 0.57], [0.25, 4.59, 0.12], [-0.41, 0.28, 4.46]]}, {"site": "Bi", "mean": 4.86, "tensor": [[4.81, -0.28, -0.46], [0.22, 4.92, -0.06], [0.36, -0.17, 4.84]]}, {"site": "O1", "mean": -2.37, "tensor": [[-1.99, -0.07, -0.12], [-0.18, -1.77, 0.05], [-0.09, 0.02, -3.36]]}, {"site": "O2", "mean": -2.38, "tensor": [[-2.65, 0.79, 0.06], [0.79, -2.67, 0.06], [0.04, 0.02, -1.83]]}, {"site": "O3", "mean": -2.37, "tensor": [[-2.5, -0.74, 0.08], [-0.78, -2.79, 0.14], [0.05, 0.18, -1.82]]}], "infrared_active_frequencies_cm-1": [72, 77, 89, 93, 103, 112, 113, 134, 141, 147, 161, 168, 176, 177, 193, 208, 224, 225, 229, 264, 283, 288, 303, 318, 337, 345, 403, 495, 498, 505, 507, 521, 525], "permittivity_that_each_adds": [0.02, 2.27, 0.45, 0.43, 0.05, 0.0, 1.52, 1.1, 0.94, 0.06, 1.24, 1.26, 0.6, 0.01, 0.13, 0.04, 0.29, 0.38, 0.09, 1.57, 0.09, 0.27, 0.93, 0.91, 0.04, 0.01, 0.03, 0.04, 0.19, 0.34, 0.24, 0.09, 0.32], "other_optical_frequencies_cm-1": [102, 107, 111, 118, 125, 143, 158, 181, 195, 207, 257, 263, 311, 326, 363, 365, 368, 403, 495, 507, 507, 615, 642, 644], "highest_polar_longitudinal_frequency_cm-1": 626}, "structure": {"cell": {"a": 5.962, "b": 6.133, "c": 10.38, "beta": 124.77}, "sites": [["Sr", "4e", 0.263, 0.048, 0.7495], ["Nd", "2a", 0, 0, 0], ["Bi", "2d", 0.5, 0, 0.5], ["O", "4e", 0.1618, 0.0416, 0.2649], ["O", "4e", 0.2677, 0.6911, 0.0518], ["O", "4e", 0.3722, 0.217, 0.0583]], "relaxed_in": "r²SCAN", "starting_structure": "a measured one from the Crystallography Open Database"}, "ground_state": {"method": "r²SCAN", "program": "our DFT code", "energy_above_hull_meV_per_atom": 0, "magnetic_order_without_4f_moments": "none"}, "notes_on_the_results": {"notes": ["Of the 16.0 that the ions add to the mean permittivity, 2.27 comes from the vibration at 77 cm⁻¹ (kinetic energy 39% Bi, 28% O and 25% Nd), 1.57 from that at 264 cm⁻¹ (66% O and 28% Bi) and 1.52 from that at 113 cm⁻¹ (52% Sr, 25% Bi, 12% O and 11% Nd). The polar vibrations' mean frequency, weighted by what each adds and taken over inverse squares, is 132 cm⁻¹.", "The lowest optical vibration's kinetic energy is 37% Bi, 24% Sr, 20% Nd and 19% O, and the highest one's 100% O.", "The structure's symmetry forbids piezoelectricity.", "The remaining notes are on the crystal's structure and ground state.", "Learned potentials relaxed some other structures of this formula and put them higher, and DFT didn't calculate them, so one may still be lower."]}, "run_times": {"this_property": ["Our DFT code, r²SCAN DFPT Γ-point phonons, permittivity and Born charges with their ground state (20 atoms, 60 k-points, 144-point k-mesh for the field's response in a reduced basis): 17 min on 16 vCPUs (AMD EPYC)."]}}